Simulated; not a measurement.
{"formula": "ZrCo2Ga5", "space_group": "I4/mmm", "property": "plasma frequency and Fermi velocity", "method": {"name": "r²SCAN", "program": "The DFT code and BoltzTraP2 26.3.1", "known_error": "In our tests on 28 metals, its plasma frequencies missed the measured ones by 13% in the median and were mostly too high, most of all in the magnets Fe and FeSn, at 1.7 and 2.6 times the measured."}, "notes": ["BoltzTraP2 interpolated the bands from 525 irreducible k-points. The sums over the Fermi surface are at 300 K, without spin–orbit coupling. The plasma frequency is Drude's, unscreened. All electrons are taken to have one mean free path λ, which isn't calculated. Correlations that make electrons heavier are left out.", "These are the figures of the magnetic order that is given, and can change much with that order.", "The remaining notes are on the crystal's structure and ground state.", "r²SCAN puts the magnetic metals Cr, Fe and Co too low in energy beside many of their compounds, so one that has been made can seem unstable, most of all where that element is among its competing phases."], "caution": "The crystal's structure or ground state is in some doubt; see the notes after the results.", "structure": {"cell": {"a": 3.952, "c": 14.751}, "sites": [["Zr", "2a", 0, 0, 0], ["Co", "4e", 0, 0, 0.2374], ["Ga", "2b", 0, 0, 0.5], ["Ga", "8g", 0, 0.5, 0.1492]], "relaxed_in": "r²SCAN", "starting_structure": "a calculated one, made by putting other elements into a structure from the Materials Project or the Crystallography Open Database and relaxing it with the learned potential PET-OMat"}, "values": {"plasma_frequency_eV": 3.64, "rms_fermi_velocity_1e5_m_per_s": 4.33, "resistivity_times_mean_free_path_1e-16_ohm_m2": 17.8, "lowest_plasma_frequency_eV": 3.01, "highest_plasma_frequency_eV": 3.91, "resistivity_times_mean_free_path_along_best_axis_1e-16_ohm_m2": 15.4, "resistivity_times_mean_free_path_along_worst_axis_1e-16_ohm_m2": 25.5, "spin_polarisation_of_current_percent": 19}, "ground_state": {"method": "r²SCAN", "program": "dft", "energy_above_hull_meV_per_atom": 20, "magnetic_order": "ferromagnetic", "kind_of_order_is_decided_in_this_method": false}, "notes_on_the_results": {"notes": ["The plasma frequency is 3.91 eV in the ab plane and 3.01 along c, with a root mean square of 3.64.", "The resistivity times λ is 15.4 × 10⁻¹⁶ Ω m² in the ab plane and 25.5 along c, with a harmonic mean of 17.8.", "The mean plasma frequency is 2.81 eV for the majority spin and 2.31 eV for the minority spin, which add in squares. In these sums the two spins have 0.20 and 0.19 states per eV and atom, with root-mean-square velocities of 4.68 and 3.94 × 10⁵ m/s. With one relaxation time, the current's spin polarisation is 19%, in favour of the majority spin.", "The remaining notes are on the crystal's structure and ground state.", "The magnetic order is undecided, since the lowest states are too close to rank with confidence. DFT often gives a metal weak moments that the real one lacks, so this one's may not be real."]}, "run_times": {"this_property": ["r²SCAN single point with band energies, 5 runs (8 atoms, 1,152 k-points, spin-polarised): from 11 s (bands at 161 k-points) to 23 s (bands at 320 k-points) on 16 vCPUs (AMD EPYC), summing to 91 s.", "BoltzTraP2, band interpolation and Boltzmann transport, 3 runs (8 atoms, 10 bands): from 8 s (87 irreducible k-points) to 10 s (525 irreducible k-points) on 4 vCPUs (AMD EPYC), summing to 26 s.", "Together these used 26 vCPU-minutes."]}}